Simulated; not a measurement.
{"formula": "In2CrCl4", "space_group": "I4/mmm", "property": "band gap", "method": {"name": "HSE06, without phonons or spin–orbit coupling", "program": "dft", "known_error": "In our tests on 44 magnetic insulators of 3d metals, HSE06 missed the measured gap, mostly an edge of absorption, by 0.7 eV on average, and was usually too wide."}, "notes": ["The least direct gap is taken within one spin.", "HSE06 can hold up moments and open a false gap in a compound that is really a metal, as many with one d electron or a mixed valence are.", "HSE06 with spin–orbit coupling isn't set up here for magnets.", "Spin–orbit coupling, which is left out, may change this gap.", "Coordinates of k are in the reciprocal axes of the conventional cell.", "The remaining notes are on the crystal's structure and ground state.", "r²SCAN+U+rVV10 can choose the wrong magnetic order, or give one to a crystal that really has none."], "caution": "The crystal's structure or ground state is in some doubt; see the notes after the results.", "values": {"band_gap_eV": 0.59, "gap_type": "indirect", "valence_top_at": "zone-boundary point k = (0.5, 0.5, 0.5)", "conduction_bottom_at": "Γ", "least_direct_gap_eV": 1.68, "least_direct_gap_at": "zone-boundary point k = (0.5, 0.5, 0.5)", "band_gap_with_spin_orbit_eV": null, "sizes_of_the_largest_moments_within_atomic_spheres_μB": {"Cr": 3.47}}, "structure": {"cell": {"a": 4.963, "c": 15.374}, "sites": [["In", "4e", 0, 0, 0.3599], ["Cr", "2a", 0, 0, 0], ["Cl", "4c", 0, 0.5, 0], ["Cl", "4e", 0, 0, 0.1574]], "relaxed_in": "r²SCAN+U+rVV10 (U = 1 eV on Cr)", "starting_structure": "a calculated one from the Alexandria database"}, "ground_state": {"method": "r²SCAN+U+rVV10", "program": "dft", "energy_above_hull_meV_per_atom": 42, "band_gap_eV": 0.0, "magnetic_order": "ferromagnetic", "kind_of_order_is_decided_in_this_method": false}, "notes_on_the_results": {"notes": ["Both edges belong to the majority spin.", "The structure was relaxed as a metal's, since r²SCAN+U+rVV10 leaves it no gap.", "The remaining notes are on the crystal's structure and ground state.", "The magnetic order is undecided, since the lowest states are too close to rank with confidence.", "The Cr ions lie on a symmetry axis and, by a rough count from the net moment, may have their d level partly filled, and no run started from a Jahn–Teller distortion that alternates from ion to ion. So r²SCAN+U+rVV10 could have missed a gap that needs such a distortion, or an order of the orbitals or charges.", "The crystal comes out as a metal with its U, which suits insulators: a U favours moments, and an order of charges or orbitals that would open a gap can be missed."]}, "run_times": {"this_property": ["HSE06 single point with band energies, 3 runs (7 atoms, 72 k-points, spin-polarised): from 23 s (bands at 5 k-points) to 35 s (bands at 3 k-points) on 16 vCPUs (Intel Xeon), summing to 93 s.", "PBEsol+U single point, 2 runs (7 atoms, 16 k-points, spin-polarised): 5 to 6 s each on 4 vCPUs (Intel Xeon).", "PBEsol+U search for the lowest filling of the orbitals (7 atoms, 16 k-points, spin-polarised, light settings): 8 s on 4 vCPUs (Intel Xeon).", "Together these used 26 vCPU-minutes."]}}